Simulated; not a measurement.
{"step": "Ru(EtCp)2* → Ru(cyclo[C(CH2CH3)CCHCHCH])(EtCp)* + H*", "covered_by": "O*, 10 in the cell, or 5.9 a nm²", "abbreviations": {"EtCp": "ethylcyclopentadienyl, C7H9"}, "face": "Ru(10-15)", "about": "Part of a network of reactions for the thermal atomic layer deposition of Ru on itself. The slab was cut from the crystal at rev-vdW-DF2's lattice (a = 2.711, c = 4.276 Å), and is 7.2 Å thick, with its lowest 50% of atoms held. It has narrow (0001) terraces, between steps of both close-packed sorts. In rev-vdW-DF2's tests of this slab with Cl, CO and an adatom, a finer k-mesh than the energies' moved an energy of adsorption by up to 0.01 eV (0.6%), a wider cell (where the site was the same) by 0.01 eV (0.6%), and more held layers by 0.13 eV (7.0%), where the percentages are of those energies' mean size.", "method": "Plane-wave PAW DFT in our DFT code. rev-vdW-DF2 made the structures and vibrations, from starts that learned potentials proposed, and r²SCAN+rVV10, optB88-vdW and RPBE are single points on those structures. optB88-vdW is close kin to rev-vdW-DF2, so their agreement shows little. RPBE has no dispersion, so it binds large fragments too weakly, to the slab and to each other. A star marks what is adsorbed. Energies are electronic, with no zero-point energy unless they say so. PET-MAD ran with D3 dispersion. The slab is Ru100, with its lowest 50 atoms held, in a cell of 1.69 nm² by 25 Å, with a dipole correction. Its k-mesh is 2×2 shifted for structures and 2×2 shifted for energies, which are extrapolated from a Gaussian smearing of 0.2 eV. Each energy had a search for lower electronic states. rev-vdW-DF2's also tested for a magnet, and the other methods have spin only where it found one. In a bond or a structure the slab's atoms are marked (s) and the layer's (l), and z is from the slab's highest atom under the layer alone. Atoms count as bonded within 1.22 times the sum of their covalent radii plus 0.1 Å, and hollows of different stacking aren't told apart. Wavenumbers are with the slab held still, so by the reduced mass the stretch of a bond to one of its atoms is too low, by up to about half where that atom is much the lighter. The layer is held still too, so the stretch of a heavy atom's bond to one of its light atoms can be several times too low. The layer's copies are spectators, and whatever the equation names is added to them. Every structure has that same count, which stay whole on the slab but are arranged anew, and its energy is taken against the layer alone, as its own search arranged it, which needn't be the lowest way. What is added can squeeze the spectators into the rest of a small cell, which can cost more than on a wide face at this coverage. Only a metal atom that is added, bare or in a complex, may bond to spectators, and not if one of its ligands is their like. Any other bond to one counts as another species, and so as another step. Whether such a layer would form, or last at a process's temperature, isn't tested here. Each reactant and product is at its lowest found, in a cell of its own with the whole layer. But Ru(EtCp)2* was sought by landing the free molecule, so a lower form may lie behind a barrier. A path may pass through such a form, and the values still count from the given one.", "the_layer_alone_in_rev-vdW-DF2": {"copies_by_their_bonds": {"O to 3 Ru": 8, "O to 2 Ru": 2}}, "search": "The learned potential PET-MAD began 18 scans and 40 guesses with the bonds half made, tried tops in 64 further arrangements of the spectators, and refined the lowest. DFT tried 1 of its lowest paths, and a lower one may exist. Moves between sites, of the spectators too, are taken to be faster than the step.", "known_errors": ["Against 15 barriers of small molecules on Ru, Rh, Ir and NiAl, derived from measurements (three are those of functionals that match molecular beams, one of them RPBE), the mean absolute error was 0.41 eV (46% of the mean size) in rev-vdW-DF2, 0.50 (55%) in r²SCAN+rVV10, 0.35 (39%) in optB88-vdW and 0.16 (18%) in RPBE. On average rev-vdW-DF2 put the 7 from the gas 0.56 eV (77%) too low, the 5 splittings on the surface 0.29 eV (31%) too low and the 3 recombinations 0.28 eV (22%) too high. In rev-vdW-DF2, 29 differences between them of over 0.2 eV (0.87 on average) were 58% off, and 86% had the right sign. So rev-vdW-DF2 missed our pass mark (0.2 eV and 25%, with differences under 50% off and 85% right in sign). RPBE met it. Trends between faces are barely tested. No measured case had a halogen, a precursor or a large ligand, or was on Mo or a silicide.", "In all 26 whole reactions that were checked against tabulated enthalpies (of metal halides, carbonyls and RuO₄), all four methods put the way from the gaseous precursor to the film too far uphill, by a mean 1.6 to 1.9 eV a molecule (47% to 57% of the mean size). Their spread doesn't show this error, and how it's shared among the steps is unknown.", "That check is of clean faces. Among spectators only two values were checked, water's binding among O on Ru and CO's barrier to burning among O on Rh (with 0.44 of a layer, against the measured 0.5), and the mean absolute error was 0.18 eV (20% of the mean size) in rev-vdW-DF2, 0.33 (37%) in r²SCAN+rVV10, 0.18 (21%) in optB88-vdW and 0.27 (30%) in RPBE. These are too few for a pass.", "A lower arrangement may exist. A fragment that is no step's reactant has seldom had such a start.", "Of 161 random states and tops on covered faces, a search twice as long from another seed found one lower by over 0.1 eV for 29 (18%), by 1.12 eV at most, and only a higher one for 25. It found one for 1 of the 2 that had none.", "In 14 random cases with no spin in the narrower cells, VASP's r²SCAN+rVV10 gave the saddles' heights over their two ends within 0.008 eV of this program's on average (1.0% of their mean size), and 0.04 eV at worst."], "outcome": "The top is a saddle that was converged on DFT's forces, with a negative curvature along its mode. DFT relaxations from its two sides gave the structures before and after it. Those could stop at 0.05 eV/Å, so either may be a shelf and no true minimum.", "top_above_the_reactants_eV": {"covered": {"rev-vdW-DF2": 0.75, "r²SCAN+rVV10": 0.83, "optB88-vdW": 0.77, "RPBE": 0.6, "range": "0.23 eV, 31% of their mean size (0.08 eV without RPBE)"}, "clean": {"rev-vdW-DF2": 0.56, "r²SCAN+rVV10": 0.62, "optB88-vdW": 0.45, "RPBE": 0.01}}, "top_above_the_free_molecule_eV": {"covered": {"rev-vdW-DF2": -1.33, "r²SCAN+rVV10": -1.56, "optB88-vdW": -1.51, "RPBE": 1.41, "range": "2.97 eV, 204% of their mean size (0.23 eV without RPBE)", "signs": "differ, but only by RPBE's"}, "clean": {"rev-vdW-DF2": -2.51, "r²SCAN+rVV10": -3.02, "optB88-vdW": -2.41, "RPBE": 0.31}}, "rise_of_the_top_from_the_clean_face_eV": {"rev-vdW-DF2": 1.18, "r²SCAN+rVV10": 1.47, "optB88-vdW": 0.9, "RPBE": 1.1, "range": "0.57 eV, 49% of their mean size (0.57 eV without RPBE)", "signs": "agree"}, "entrance": "PET-MAD pressed the molecule through the layer onto the slab and lifted it off in several ways, and DFT relaxed only the highest point of the lowest one or two, with the height of its centre held and springs that keep its bonds from stretching far, which can raise it. A point whose layer then moved by over 0.8 Å is passed over, so the easiest way in may be lower. It lay 3.4 Å from the slab, and at -0.50 eV against the free molecule in rev-vdW-DF2. So no clear barrier over the gas was seen, but the potential may hide one further in.", "rates": {"about": "By transition-state theory, at kT/h over the highest in free energy of the top and the two sides, with no tunnelling, diffusion or count of equivalent paths. Where two fragments meet, a constant is per site, and is to be multiplied by both coverages. The adsorbate's atoms vibrate harmonically on a rigid slab, with imaginary modes and those under 50 cm⁻¹ raised to that, which understates the entropy of what is loosely bound. They leave out the layer's own vibrations and the entropy of its arrangements. The products apart have no energy here, so no rise to them is counted.", "°C": [200, 300, 400], "forward": {"rev-vdW-DF2_zero_point_change_to_the_top_eV": -0.11, "rev-vdW-DF2_prefactor_over_the_top_at_300_°C_per_s": "1.7e+13", "log10_rate_constant_per_s": {"rev-vdW-DF2": [6.3, 7.6, 8.5], "r²SCAN+rVV10": [5.5, 6.9, 7.9], "optB88-vdW": [6.1, 7.4, 8.4], "RPBE": [7.9, 8.9, 9.6], "range": [2.4, 2.0, 1.7], "range_without_RPBE": [0.8, 0.7, 0.6]}}, "from_the_gas": {"about": "Of an ideal gas that is trapped at every collision, and then either leaves or takes this step, on 15 sites a nm². It assumes a free way to where the path begins, which may be a ready hole in the layer, so the real chance may be orders of magnitude lower.", "collisions_per_site_and_s_at_10_Pa": [4800.0, 4300.0, 4000.0], "log10_chance_per_collision_if_the_way_in_is_free": {"rev-vdW-DF2": [0.0, 0.0, 0.0], "r²SCAN+rVV10": [0.0, 0.0, 0.0], "optB88-vdW": [0.0, 0.0, 0.0], "RPBE": [-19.2, -16.7, -14.9], "range": [19.2, 16.7, 14.9], "range_without_RPBE": [0.0, 0.0, 0.0]}}}, "in_rev-vdW-DF2": {"apart": {"Ru(EtCp)2*": "Ru to 3 Ru; C to 1 Ru (×5)"}, "along_the_path": {"before": {"eV_against_the_top_on_the_structures_mesh": -0.38, "parting_C32–H33_Å": 1.14, "bonded": "Ru to 3 Ru; C to 1 Ru; C to 2 Ru"}, "top": {"eV_against_the_top_on_the_structures_mesh": 0.0, "parting_C32–H33_Å": 1.61, "bonded": "Ru to 3 Ru; C to 1 Ru; C to 2 Ru; H to 1 Ru"}, "after": {"eV_against_the_top_on_the_structures_mesh": -0.48, "parting_C32–H33_Å": 2.6, "bonded": "Ru to 3 Ru; C to 1 Ru; C to 2 Ru; H to 2 Ru"}}, "at_the_top": {"bonds_to_the_slab_Å": {"Ru1–Ru(s)": [2.65, 2.9, 2.93], "C30–Ru(s)": [2.17], "C32–Ru(s)": [2.05, 2.2], "H33–Ru(s)": [1.68]}, "own_bonds_Å": {"C2–C6": 1.54, "Ru1–C9": 2.24, "C6–C9": 1.49, "Ru1–C10": 2.21, "C9–C10": 1.43, "Ru1–C12": 2.21, "C10–C12": 1.43, "Ru1–C14": 2.25, "C12–C14": 1.43, "Ru1–C16": 2.26, "C9–C16": 1.44, "C14–C16": 1.43, "C18–C22": 1.54, "Ru1–C25": 2.39, "C22–C25": 1.5, "Ru1–C26": 2.15, "C25–C26": 1.44, "Ru1–C28": 2.48, "C26–C28": 1.42, "C28–C30": 1.45, "C25–C32": 1.48, "C30–C32": 1.45}, "bader_charge_e": 0.15, "bader_charges_e": {"Ru1": 0.47, "C2": 0.02, "C6": 0.06, "C9": -0.07, "C10": -0.09, "C12": -0.08, "C14": -0.07, "C16": -0.13, "C18": 0.03, "C22": 0.06, "C25": -0.08, "C26": -0.1, "C28": -0.09, "C30": -0.11, "C32": -0.26}, "work_function_eV": {"the_layer_alone": 5.87, "with_it": 4.39}, "wavenumbers_cm-1": "849i 43 59 63 74 83 93 107 116 127 146 158 187 197 199 218 226 242 264 316 347 354 360 403 436 448 461 553 590 591 612 642 648 734 750 768 782 794 813 820 829 865 888 889 897 904 955 958 994 999 1005 1021 1030 1031 1036 1039 1054 1098 1186 1192 1204 1216 1236 1267 1287 1289 1300 1344 1355 1359 1362 1373 1380 1392 1396 1432 1439 1442 1442 1454 1459 1773 2780 2940 2944 2947 2982 2985 3003 3011 3012 3018 3021 3098 3111 3127 3129 3142 3162", "to_the_nearest_spectators_Å": ["H23–O(l) 2.34", "H31–O(l) 2.47", "H15–O(l) 2.50"], "structure_Å": "Ru1 0.00 0.00 1.97; C2 4.29 1.32 3.33; H3 5.32 0.99 3.17; H4 4.23 2.39 3.06; H5 4.06 1.23 4.40; C6 3.32 0.48 2.48; H7 3.59 0.55 1.41; H8 3.41 -0.58 2.74; C9 1.91 0.96 2.64; C10 1.06 0.75 3.77; H11 1.30 0.11 4.62; C12 -0.15 1.50 3.60; H13 -1.00 1.53 4.27; C14 -0.04 2.21 2.37; H15 -0.77 2.91 1.97; C16 1.23 1.89 1.78; H17 1.68 2.36 0.90; C18 1.61 -4.03 3.92; H19 2.59 -4.30 4.33; H20 1.27 -4.86 3.28; H21 0.90 -3.94 4.77; C22 1.70 -2.71 3.14; H23 2.41 -2.82 2.31; H24 2.10 -1.93 3.80; C25 0.36 -2.28 2.61; C26 -0.63 -1.54 3.35; H27 -0.54 -1.20 4.38; C28 -1.84 -1.54 2.60; H29 -2.77 -1.06 2.89; C30 -1.74 -2.57 1.58; H31 -2.59 -3.15 1.24; C32 -0.34 -2.99 1.52; H33 0.05 -4.55 1.47; Ru(s) 0.45 0.62 -0.82; Ru(s) -2.01 0.82 0.00; Ru(s) -0.77 -1.51 -0.06; Ru(s) 0.49 -4.00 -0.05; O(l) 3.38 -2.29 0.24; O(l) -4.92 -3.80 0.71; O(l) -0.42 4.70 0.26"}}, "notes": ["The two faces' tops are bound in unlike ways, so their difference includes a change of path.", "In RPBE the reactant lies above the free molecule at this structure, so barriers and rates from that state mean little there."], "doubts": ["Some of these results are doubtful; see the notes after them."], "notes_on_the_results": {"doubts": ["Ru(EtCp)2* has a ring that lies on the surface, and holds its Ru by only one carbon, so it's well on the way to splitting.", "In rev-vdW-DF2 1 of 5 starts of Ru(EtCp)2* didn't stay as they were. The lowest of those became Ru(EtCp)* + (EtCp)*, 1.00 eV below the given state, which may be short-lived.", "Ru(EtCp)2* on the clean face has a ring that lies on the slab, and holds its Ru by only one carbon, so it's well on the way to splitting."]}, "run_times": ["a search for a fragment's layers with the learned potential PET-MAD (140 atoms): 4,876 s on 16 vCPUs (AMD EPYC).", "anneals by molecular dynamics, and relaxations with a learned potential, and not DFT (110 atoms): 48 s on one shared H100.", "relaxations with a learned potential, and not DFT (110 atoms): 1 s on one shared H100.", "rev-vdW-DF2 relaxation of a slab in our DFT code, 5 runs (110 atoms): 116 to 188 s each on 16 vCPUs (AMD EPYC).", "rev-vdW-DF2 single point on a slab in our DFT code, with a search for lower electronic states, 4 runs (110 to 143 atoms): 81 to 1,042 s each on 16 vCPUs (AMD EPYC).", "a search for a fragment's poses with the learned potential PET-MAD (133 atoms): 1,521 s on 16 vCPUs (AMD EPYC).", "a search for a step's saddles with the learned potential PET-MAD, 2 runs (133 to 143 atoms): 1,744 to 2,207 s each on 16 vCPUs (AMD EPYC, Intel Xeon).", "a search for a fragment's poses among spectators with the learned potential PET-MAD (143 atoms): 1,187 s on 16 vCPUs (AMD EPYC).", "rev-vdW-DF2 search for a saddle and its ends in our DFT code, with the learned potential PET-MAD choosing the steps (143 atoms): 2,002 s on 16 vCPUs (AMD EPYC).", "r²SCAN+rVV10 single point on a slab in our DFT code, with a search for lower electronic states, 2 runs (110 to 143 atoms): 335 to 437 s each on 16 vCPUs (AMD EPYC, Intel Xeon).", "optB88-vdW single point on a slab in our DFT code, with a search for lower electronic states, 2 runs (110 to 143 atoms): 96 to 155 s each on 16 vCPUs (AMD EPYC).", "RPBE single point on a slab in our DFT code, with a search for lower electronic states, 2 runs (110 to 143 atoms): 61 to 97 s each on 16 vCPUs (AMD EPYC).", "rev-vdW-DF2 force constants of an adsorbate by finite differences in our DFT code, 6 runs (143 atoms): 1,812 to 3,154 s each on 16 vCPUs (AMD EPYC, Intel Xeon)."]}